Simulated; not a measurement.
{"formula": "RbBa2ReO6", "space_group": "P2_1/c", "property": "spin–orbit splittings at the band edges", "method": {"name": "r²SCAN with spin–orbit coupling", "program": "dft", "known_error": "In our tests on 11 semiconductors with no atom heavier than tellurium, r²SCAN's split-off energies were typically 5% under the measured ones (in Carrier and Wei, arXiv:cond-mat/0403409), while its gaps are usually too narrow, and its spin splittings have had only one test against measurement (Sakano et al., arXiv:1205.3005)."}, "notes": ["The bands, and so the gap, were made self-consistent with spin–orbit coupling, with no atom moved.", "The crystal has an inversion, which with time reversal keeps every level twofold, so no band's spins are split.", "Coordinates of k are in the reciprocal axes of the conventional cell.", "The remaining notes are on the crystal's structure and ground state.", "The gap in r²SCAN is typically 20 to 30% too narrow, by our tests."], "values": {"r²SCAN_gap_without_the_coupling_eV": 2.51, "r²SCAN_gap_with_the_coupling_eV": 2.42, "valence_top_at": "zone-boundary point k = (0, 0.5, 0.5)", "conduction_bottom_at": "Γ", "valence_spin_splitting_meV": 0, "valence_spin_splitting_coefficient_α_eV_Å": 0, "conduction_spin_splitting_meV": 0, "conduction_spin_splitting_coefficient_α_eV_Å": 0}, "structure": {"cell": {"a": 6.047, "b": 6.517, "c": 10.525, "beta": 124.11}, "sites": [["Rb", "2a", 0, 0, 0], ["Ba", "4e", 0.2269, 0.0538, 0.7423], ["Re", "2d", 0.5, 0, 0.5], ["O", "4e", 0.206, 0.1528, 0.4641], ["O", "4e", 0.2825, 0.7367, 0.9239], ["O", "4e", 0.4069, 0.064, 0.3014]], "relaxed_in": "r²SCAN", "starting_structure": "a calculated one from the Alexandria database"}, "ground_state": {"method": "r²SCAN", "program": "dft", "energy_above_hull_meV_per_atom": 7, "magnetic_order": "none"}, "notes_on_the_results": {"notes": ["Without the coupling, neither edge is a threefold level that lies clear of the other bands, so no split-off energy is given."]}, "run_times": {"this_property": ["r²SCAN+SOC single point with band energies (20 atoms, 36 k-points, with a search for the band edges over many further k-points): 28 s on 16 vCPUs (Intel Xeon)."]}}